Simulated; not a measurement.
{"formula": "Rb3NaV2Cl9", "space_group": "C2/m", "property": "altermagnetism and spin splitting", "method": {"name": "r²SCAN+U+rVV10 (U = 1 eV on V)", "program": "dft", "known_error": "Its classing of a given order agreed with a second analysis for all 137 antiferromagnets in our tests, so it is as sure as the calculated order and structure."}, "notes": ["These values belong to the calculated collinear order, which may well not be the real one, and another order would have others.", "The remaining notes are on the crystal's structure and ground state.", "In our tests on five chlorides and bromides, the gap in r²SCAN with a U was up to 1.5 eV too narrow.", "r²SCAN+U+rVV10 can choose the wrong magnetic order, or give one to a crystal that really has none.", "With a U, an order of the d orbitals can distort a crystal far more than it really does."], "values": {"is_altermagnet": false, "largest_spin_moment_within_a_sphere_μB": 2.1}, "structure": {"cell": {"a": 12.195, "b": 7.109, "c": 8.734, "beta": 90.5}, "sites": [["Rb", "2a", 0, 0, 0], ["Rb", "4i", 0.3324, 0, 0.3432], ["Na", "2c", 0, 0, 0.5], ["V", "4i", 0.3351, 0, 0.8368], ["Cl", "2b", 0, 0.5, 0], ["Cl", "4e", 0.25, 0.25, 0], ["Cl", "4i", 0.1742, 0, 0.683], ["Cl", "8j", 0.0862, 0.2602, 0.3186]], "relaxed_in": "r²SCAN+U+rVV10 (U = 1 eV on V)", "starting_structure": "a calculated one from the Alexandria database"}, "ground_state": {"method": "r²SCAN+U+rVV10", "program": "dft", "energy_above_hull_meV_per_atom": 27, "magnetic_order": "antiferromagnetic"}, "notes_on_the_results": {"notes": ["In the calculated order, spins are parallel out to 4.91 Å, and opposed in all of the V–V pairs at 5.02 Å and in all at 7.06 Å. The real crystal's pattern can be another.", "It isn't an altermagnet, since a translation takes one spin's atoms to the other's, which makes the two spins' bands the same at every k-point. None of the orders that were searched is one.", "The remaining notes are on the crystal's structure and ground state.", "The crystal's relaxation began in space group P-3m1 with 15 atoms in the primitive cell, and didn't keep that symmetry."]}}